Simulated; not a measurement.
{"step": "HCOOH* → CHOH* + O*", "covered_by": "PF3*, 4 in the cell, or 3.6 a nm²", "face": "Mo(110)", "about": "Part of a network of reactions for the thermal atomic layer deposition of Mo on itself. The slab was cut from the crystal at rev-vdW-DF2's lattice (a = 3.149 Å), and is 6.7 Å thick, with its lowest 50% of atoms held. In rev-vdW-DF2's tests of this slab with Cl, CO and an adatom, a finer k-mesh than the energies' moved an energy of adsorption by up to 0.03 eV (1.5%), a wider cell (where the site was the same) by 0.02 eV (0.8%), and more held layers by 0.02 eV (0.9%), where the percentages are of those energies' mean size. ", "method": "Plane-wave PAW DFT in our DFT code. rev-vdW-DF2 made the structures and vibrations, from starts that learned potentials proposed, and r²SCAN+rVV10, optB88-vdW and RPBE are single points on those structures. optB88-vdW is close kin to rev-vdW-DF2, so their agreement shows little. RPBE has no dispersion, so it binds large fragments too weakly, to the slab and to each other. A star marks what is adsorbed. Energies are electronic, with no zero-point energy unless they say so. PET-MAD ran with D3 dispersion. The slab is Mo64, with its lowest 32 atoms held, in a cell of 1.12 nm² by 22.5 Å, with a dipole correction. Its k-mesh is 2×2 shifted for structures and 3×3 for energies, which are extrapolated from a Gaussian smearing of 0.2 eV. Each energy had a search for lower electronic states. rev-vdW-DF2's also tested for a magnet, and the other methods have spin only where it found one. In a bond or a structure the slab's atoms are marked (s) and the layer's (l), and z is from the slab's highest atom under the layer alone. Atoms count as bonded within 1.22 times the sum of their covalent radii plus 0.1 Å, and hollows of different stacking aren't told apart. Wavenumbers are with the slab held still, so by the reduced mass the stretch of a bond to one of its atoms is too low, by up to about half where that atom is much the lighter. The layer is held still too, so the stretch of a heavy atom's bond to one of its light atoms can be several times too low. The layer's copies are spectators, and whatever the equation names is added to them. Every structure has that same count, which stay whole on the slab but are arranged anew, and its energy is taken against the layer alone, as its own search arranged it, which needn't be the lowest way. What is added can squeeze the spectators into the rest of a small cell, which can cost more than on a wide face at this coverage. Only a metal atom that is added, bare or in a complex, may bond to spectators, and not if one of its ligands is their like. Any other bond to one counts as another species, and so as another step. Whether such a layer would form, or last at a process's temperature, isn't tested here. Each reactant and product is at its lowest found, in a cell of its own with the whole layer.", "the_layer_alone_in_rev-vdW-DF2": {"copies_by_their_bonds": {"P to 2 Mo": 4}}, "search": "The learned potential PET-MAD began 18 scans and 40 guesses with the bonds half made, tried tops in 64 further arrangements of the spectators, and refined the lowest. DFT tried 3 of its lowest paths, and a lower one may exist. Moves between sites, of the spectators too, are taken to be faster than the step.", "known_errors": ["Against 15 barriers of small molecules on Ru, Rh, Ir and NiAl, derived from measurements (three are those of functionals that match molecular beams, one of them RPBE), the mean absolute error was 0.41 eV (46% of the mean size) in rev-vdW-DF2, 0.50 (55%) in r²SCAN+rVV10, 0.35 (39%) in optB88-vdW and 0.16 (18%) in RPBE. On average rev-vdW-DF2 put the 7 from the gas 0.56 eV (77%) too low, the 5 splittings on the surface 0.29 eV (31%) too low and the 3 recombinations 0.28 eV (22%) too high. In rev-vdW-DF2, 29 differences between them of over 0.2 eV (0.87 on average) were 58% off, and 86% had the right sign. So rev-vdW-DF2 missed our pass mark (0.2 eV and 25%, with differences under 50% off and 85% right in sign). RPBE met it. Trends between faces are barely tested. No measured case had a halogen, a precursor or a large ligand, or was on Mo or a silicide.", "That check is of clean faces. Among spectators only two values were checked, water's binding among O on Ru and CO's barrier to burning among O on Rh (with 0.44 of a layer, against the measured 0.5), and the mean absolute error was 0.18 eV (20% of the mean size) in rev-vdW-DF2, 0.33 (37%) in r²SCAN+rVV10, 0.18 (21%) in optB88-vdW and 0.27 (30%) in RPBE. These are too few for a pass.", "A lower arrangement may exist. A fragment that is no step's reactant has seldom had such a start.", "Of 161 random states and tops on covered faces, a search twice as long from another seed found one lower by over 0.1 eV for 29 (18%), by 1.12 eV at most, and only a higher one for 25. It found one for 1 of the 2 that had none.", "In 14 random cases with no spin in the narrower cells, VASP's r²SCAN+rVV10 gave the saddles' heights over their two ends within 0.008 eV of this program's on average (1.0% of their mean size), and 0.04 eV at worst."], "outcome": "The top is a saddle that was converged on DFT's forces, with a negative curvature along its mode. DFT relaxations from its two sides gave the structures before and after it. Those could stop at 0.05 eV/Å, so either may be a shelf and no true minimum.", "top_above_the_reactants_eV": {"covered": {"rev-vdW-DF2": 0.37, "r²SCAN+rVV10": 0.42, "optB88-vdW": 0.34, "RPBE": 0.29, "range": "0.13 eV, 37% of their mean size (0.08 eV without RPBE)"}, "clean": {"rev-vdW-DF2": 0.38, "r²SCAN+rVV10": 0.4, "optB88-vdW": 0.36, "RPBE": 0.39}}, "top_above_the_free_molecule_eV": {"covered": {"rev-vdW-DF2": -1.47, "r²SCAN+rVV10": -1.67, "optB88-vdW": -1.55, "RPBE": -0.38, "range": "1.29 eV, 102% of their mean size (0.20 eV without RPBE)", "signs": "agree"}, "clean": {"rev-vdW-DF2": -1.31, "r²SCAN+rVV10": -1.54, "optB88-vdW": -1.36, "RPBE": -0.28}}, "top_above_the_products_eV": {"covered": {"rev-vdW-DF2": 1.56, "r²SCAN+rVV10": 1.56, "optB88-vdW": 1.53, "RPBE": 1.72, "range": "0.19 eV, 12% of their mean size (0.03 eV without RPBE)"}}, "reaction_energy_eV": {"covered": {"rev-vdW-DF2": -1.19, "r²SCAN+rVV10": -1.13, "optB88-vdW": -1.19, "RPBE": -1.43, "range": "0.30 eV, 24% of their mean size (0.06 eV without RPBE)", "signs": "agree"}}, "rise_of_the_top_from_the_clean_face_eV": {"rev-vdW-DF2": -0.16, "r²SCAN+rVV10": -0.13, "optB88-vdW": -0.19, "RPBE": -0.1, "range": "0.09 eV, 62% of their mean size (0.06 eV without RPBE)", "signs": "agree"}, "rates": {"about": "By transition-state theory, at kT/h over the highest in free energy of the top and the two sides, with no tunnelling, diffusion or count of equivalent paths. Where two fragments meet, a constant is per site, and is to be multiplied by both coverages. The adsorbate's atoms vibrate harmonically on a rigid slab, with imaginary modes and those under 50 cm⁻¹ raised to that, which understates the entropy of what is loosely bound. They leave out the layer's own vibrations and the entropy of its arrangements.", "°C": [200, 300, 400], "forward": {"rev-vdW-DF2_zero_point_change_to_the_top_eV": -0.05, "rev-vdW-DF2_prefactor_over_the_top_at_300_°C_per_s": "9.4e+12", "log10_rate_constant_per_s": {"rev-vdW-DF2": [9.5, 10.2, 10.7], "r²SCAN+rVV10": [9.0, 9.7, 10.3], "optB88-vdW": [9.9, 10.5, 10.9], "RPBE": [10.4, 10.9, 11.3], "range": [1.4, 1.2, 1.0], "range_without_RPBE": [0.9, 0.8, 0.6]}}, "backward": {"rev-vdW-DF2_zero_point_change_to_the_top_eV": 0.04, "rev-vdW-DF2_prefactor_over_the_top_at_300_°C_per_s": "4.6e+12", "log10_rate_constant_per_s": {"rev-vdW-DF2": [-4.4, -1.4, 0.7], "r²SCAN+rVV10": [-4.3, -1.4, 0.7], "optB88-vdW": [-4.1, -1.2, 0.9], "RPBE": [-6.1, -2.8, -0.5], "range": [2.0, 1.6, 1.4], "range_without_RPBE": [0.3, 0.2, 0.2]}}, "from_the_gas": {"about": "Of an ideal gas that is trapped at every collision, and then either leaves or takes this step, on 15 sites a nm². It assumes a free way to where the path begins, which may be a ready hole in the layer, so the real chance may be orders of magnitude lower.", "collisions_per_site_and_s_at_10_Pa": [12000.0, 11000.0, 10000.0], "log10_chance_per_collision_if_the_way_in_is_free": {"rev-vdW-DF2": [0.0, 0.0, 0.0], "r²SCAN+rVV10": [0.0, 0.0, 0.0], "optB88-vdW": [0.0, 0.0, 0.0], "RPBE": [-1.0, -1.6, -2.0], "range": [1.0, 1.6, 2.0], "range_without_RPBE": [0.0, 0.0, 0.0]}}}, "in_rev-vdW-DF2": {"apart": {"HCOOH*": "O to 3 Mo; C to 1 Mo; O to 1 Mo", "CHOH*": "C to 3 Mo; O to 2 Mo", "O*": "O to 3 Mo"}, "along_the_path": {"before": {"eV_against_the_top_on_the_structures_mesh": -0.36, "parting_O1–C2_Å": 1.42, "bonded": "O to 2 Mo; C to 1 Mo; O to 1 Mo"}, "top": {"eV_against_the_top_on_the_structures_mesh": 0.0, "parting_O1–C2_Å": 1.95, "bonded": "O to 3 Mo; C to 1 Mo; O to 1 Mo"}, "after": {"eV_against_the_top_on_the_structures_mesh": -1.22, "parting_O1–C2_Å": 2.84, "bonded": "O to 3 Mo; C to 3 Mo; O to 1 Mo"}}, "at_the_top": {"bonds_to_the_slab_Å": {"O1–Mo(s)": [2.05, 2.06, 2.24], "C2–Mo(s)": [2.1], "O4–Mo(s)": [2.31]}, "own_bonds_Å": {"C2–H3": 1.1, "C2–O4": 1.35, "O4–H5": 0.98}, "bader_charge_e": -1.03, "bader_charges_e": {"O1": -1.0, "C2": 0.41, "H3": 0.11, "O4": -1.14, "H5": 0.6}, "work_function_eV": {"the_layer_alone": 5.43, "with_it": 5.14}, "wavenumbers_cm-1": "266i 188 208 287 293 384 443 466 500 885 1109 1141 1323 3007 3485", "to_the_nearest_spectators_Å": ["H3–F(l) 2.48", "C2–F(l) 3.01", "O1–F(l) 3.34"], "structure_Å": "O1 0.00 0.00 1.27; C2 0.33 -1.76 2.04; H3 -0.22 -1.60 2.98; O4 1.68 -1.71 2.19; H5 2.01 -1.27 3.00; Mo(s) -1.39 0.75 -0.03; Mo(s) -0.42 -1.85 0.08; Mo(s) 1.41 0.73 -0.03; Mo(s) 2.44 -1.88 0.01; F(l) -2.61 -2.05 3.44; F(l) 1.29 -4.46 2.96; F(l) 1.37 2.61 2.83"}}, "doubts": ["The barrier to getting through the layer from the gas has no estimate here, and may be what limits this step."], "run_times": ["a search for a fragment's layers with the learned potential PET-MAD (100 atoms): 1,724 s on 16 vCPUs (AMD EPYC).", "anneals by molecular dynamics, and relaxations with a learned potential, and not DFT (80 atoms): 136 s on one shared H100.", "relaxations with a learned potential, and not DFT (80 atoms): 2 s on one shared H100.", "rev-vdW-DF2 relaxation of a slab in our DFT code, 4 runs (80 atoms): 126 to 213 s each on 16 vCPUs (AMD EPYC).", "rev-vdW-DF2 single point on a slab in our DFT code, with a search for lower electronic states, 3 runs (80 to 85 atoms): 33 to 388 s each on 16 vCPUs (AMD EPYC, Intel Xeon).", "a search for a fragment's poses with the learned potential PET-MAD (69 atoms): 295 s on 16 vCPUs (AMD EPYC).", "a search for a step's saddles with the learned potential PET-MAD, 2 runs (69 to 85 atoms): 673 to 1,169 s each on 16 vCPUs (AMD EPYC).", "a search for a fragment's poses among spectators with the learned potential PET-MAD (85 atoms): 396 s on 16 vCPUs (AMD EPYC).", "rev-vdW-DF2 search for a saddle and its ends in our DFT code, with the learned potential PET-MAD choosing the steps (85 atoms): 2,034 s on 16 vCPUs (Intel Xeon).", "r²SCAN+rVV10 single point on a slab in our DFT code, with a search for lower electronic states, 2 runs (80 to 85 atoms): 118 to 307 s each on 16 vCPUs (AMD EPYC, Intel Xeon).", "optB88-vdW single point on a slab in our DFT code, with a search for lower electronic states, 2 runs (80 to 85 atoms): 39 to 56 s each on 16 vCPUs (AMD EPYC).", "RPBE single point on a slab in our DFT code, with a search for lower electronic states, 2 runs (80 to 85 atoms): 34 to 47 s each on 16 vCPUs (AMD EPYC).", "rev-vdW-DF2 force constants of an adsorbate by finite differences in our DFT code (85 atoms): 1,082 s on 16 vCPUs (Intel Xeon)."]}